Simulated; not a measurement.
{"material": "amorphous Ga₁O₁.₂₉N₀.₁₄ on InAs", "family": "amorphous insulators on silicon, germanium and other cubic channels", "design": {"channel": "InAs", "host": "Ga", "guest": null, "share": 0.3, "nitrogen": 0.1}, "what": "one periodic stack of amorphous Ga₁O₁.₂₉N₀.₁₄ and InAs(001), with two interfaces", "formula": "Ga76In48As40N12O108", "method": "A stack is periodic, with two abrupt interfaces on InAs(001), and has no native oxide, interlayer, hydrogen or fixed charge. Both of the channel's faces end in In. The insulator has just enough extra anions to take the electrons of the faces' cut bonds. The insulator was melted and quenched between the faces by the learned potential PET-MAD, with every mass set to 25 u, under restraints that keep the channel whole, its back bonds free of anions, the anions apart and the film unpolarised. Then r²SCAN relaxed it for up to about eight steps at one k-point, with the channel's inner planes held, and lined up the two sides by the potentials at their atoms. The insulator's edges are medians over 6 cells of the glass alone, which PET-MAD quenched and r²SCAN relaxed. They are from PBE0 with 1/ε∞ of exact exchange, in one snapshot of PET-MAD's zero-point and 300 K vibrations. The channel's edges are HSE06's at r²SCAN's lattice, with the valence edge raised as spin–orbit coupling raises r²SCAN's. The code is our DFT code, but for the channel's lattice and spin–orbit shift and the glass's ε∞, which are VASP's.", "check_against_measurements": {"summary": "This method failed its check, against internal photoemission from one group on 12 channels and photoemission from seven groups on silicon. Between channels, a change in the insulator's conduction edge over the channel's valence edge was 0.68 eV off (root mean square), where 0.5 was allowed and predicting no change gives 0.70. A change of insulator was 0.69 eV off for electrons, against 0.64, and 0.87 for holes, against 0.92. Without silica, both were about twice as far off as predicting no change. Against internal photoemission, the conduction edges of insulators other than silica lay 0.5 eV too low on silicon, on average, and 0.5 eV too high on germanium. Barriers for holes were 0.7 eV too high on average, and Al₂O₃'s and HfO₂'s on silicon 0.9 to 2.3 eV too high. Nine of the alloy channels weren't compared, SiGe among them. The channel's gap, which the barrier for electrons subtracts, is unchecked, as are the density, the permittivity and the bonds.", "properties": {}}, "caveats": ["The potential feels no long-range field, and it sets where the ions near the interface end up, and so the interface's dipole. Melting eight pairs again in r²SCAN moved their mean barriers by up to 0.7 eV, and the standard errors leave that out.", "A stack has a gap if r²SCAN gives it over 0.3 eV at its one k-point. The others are averaged in, and the mean is unsound if they are the majority.", "By our own rule, a cell is partly crystallised if its cations' strongest Bragg peak is over half a perfect crystal's. Glassy ones have 0.15 to 0.4 of it, and some lie between.", "The hybrid's gaps of these glasses can miss those of real films by about 2 eV either way. Silica's is 9.9 eV against a measured 8.9 (Afanas'ev and Stesmans, 2000)."], "this_stack": {"electron_barrier_ev": 1.364, "hole_barrier_ev": 2.691, "r2scan_gap_at_one_k_point_ev": 1.009}, "mean_of_all_stacks": {"electron_barrier_ev": 1.185, "hole_barrier_ev": 2.867, "percent_with_a_gap": 100.0}, "partly_crystallised": false, "strongest_bragg_peak_of_the_cations": 0.192, "mean_atom_of_the_channel_faces": {"bonds_to_insulator_anions": 2.438, "bonds_to_insulator_cations": 0.25, "bonds_along_the_face": 0.0, "share_with_under_four_bonds": 0.0}, "largest_force_left_ev_angstrom": 0.051, "quench_ps": 15.0, "structure_from_learned_potential": {"lattice_angstrom": [[12.219, 0.0, 0.0], [0.0, 12.219, 0.0], [0.0, 0.0, 33.828]], "sites_fractional": [["In", 0.0256, 0.0262, 0.4433], ["In", 0.2598, 0.2303, 0.4576], ["In", 0.0338, 0.5361, 0.4463], ["In", 0.2635, 0.7583, 0.4743], ["In", 0.4881, 0.9829, 0.4649], ["In", 0.7342, 0.2377, 0.4527], ["In", 0.5138, 0.5242, 0.4428], ["In", 0.7524, 0.7267, 0.4437], ["As", 0.1363, 0.3717, 0.4069], ["As", 0.3876, 0.1164, 0.4104], ["As", 0.1425, 0.8763, 0.4079], ["As", 0.3658, 0.6463, 0.4105], ["As", 0.6318, 0.3776, 0.4054], ["As", 0.8727, 0.1343, 0.4065], ["As", 0.6259, 0.8795, 0.413], ["As", 0.8862, 0.6222, 0.3985], ["In", 0.0055, 0.2609, 0.3606], ["In", 0.2539, 0.0027, 0.3616], ["In", 0.0131, 0.7636, 0.3609], ["In", 0.2546, 0.5056, 0.3624], ["In", 0.5011, 0.2496, 0.3621], ["In", 0.7483, 0.9994, 0.3623], ["In", 0.5, 0.7558, 0.3633], ["In", 0.7531, 0.4995, 0.3587], ["As", 0.125, 0.125, 0.316], ["As", 0.375, 0.375, 0.316], ["As", 0.125, 0.625, 0.316], ["As", 0.375, 0.875, 0.316], ["As", 0.625, 0.125, 0.316], ["As", 0.875, 0.375, 0.316], ["As", 0.625, 0.625, 0.316], ["As", 0.875, 0.875, 0.316], ["In", 0.0, 0.0, 0.2709], ["In", 0.25, 0.25, 0.2709], ["In", 0.0, 0.5, 0.2709], ["In", 0.25, 0.75, 0.2709], ["In", 0.5, 0.0, 0.2709], ["In", 0.75, 0.25, 0.2709], ["In", 0.5, 0.5, 0.2709], ["In", 0.75, 0.75, 0.2709], ["As", 0.125, 0.375, 0.2257], ["As", 0.375, 0.125, 0.2257], ["As", 0.125, 0.875, 0.2257], ["As", 0.375, 0.625, 0.2257], ["As", 0.625, 0.375, 0.2257], ["As", 0.875, 0.125, 0.2257], ["As", 0.625, 0.875, 0.2257], ["As", 0.875, 0.625, 0.2257], ["In", 0.0, 0.25, 0.1806], ["In", 0.25, 0.0, 0.1806], ["In", 0.0, 0.75, 0.1806], ["In", 0.25, 0.5, 0.1806], ["In", 0.5, 0.25, 0.1806], ["In", 0.75, 0.0, 0.1806], ["In", 0.5, 0.75, 0.1806], ["In", 0.75, 0.5, 0.1806], ["As", 0.125, 0.125, 0.1354], ["As", 0.375, 0.375, 0.1354], ["As", 0.125, 0.625, 0.1354], ["As", 0.375, 0.875, 0.1354], ["As", 0.625, 0.125, 0.1354], ["As", 0.875, 0.375, 0.1354], ["As", 0.625, 0.625, 0.1354], ["As", 0.875, 0.875, 0.1354], ["In", 0.995, 0.0115, 0.0897], ["In", 0.2478, 0.2492, 0.089], ["In", 0.9997, 0.4998, 0.088], ["In", 0.2469, 0.7516, 0.0922], ["In", 0.4898, 0.0121, 0.0915], ["In", 0.7437, 0.2635, 0.0884], ["In", 0.5095, 0.4929, 0.0904], ["In", 0.7487, 0.7504, 0.0901], ["As", 0.1286, 0.3724, 0.0412], ["As", 0.3782, 0.133, 0.0382], ["As", 0.1349, 0.8915, 0.05], ["As", 0.3767, 0.6237, 0.0506], ["As", 0.6228, 0.3789, 0.0388], ["As", 0.8751, 0.1435, 0.0432], ["As", 0.6175, 0.8868, 0.0507], ["As", 0.8655, 0.6247, 0.0416], ["In", 0.9626, 0.2939, 0.9926], ["In", 0.2631, 0.991, 0.9967], ["In", 0.9983, 0.771, 0.0105], ["In", 0.3026, 0.4666, 0.0059], ["In", 0.5096, 0.2305, 0.9846], ["In", 0.7426, 0.006, 0.0056], ["In", 0.4756, 0.7758, 0.0097], ["In", 0.7002, 0.5518, 0.9941], ["O", 0.4597, 0.5847, 0.9084], ["O", 0.4483, 0.3877, 0.6369], ["Ga", 0.1436, 0.4045, 0.8355], ["Ga", 0.2117, 0.755, 0.9624], ["Ga", 0.6232, 0.1142, 0.546], ["O", 0.4684, 0.9982, 0.7252], ["O", 0.5228, 0.0127, 0.526], ["O", 0.9451, 0.2383, 0.5033], ["O", 0.2604, 0.5148, 0.8664], ["Ga", 0.4702, 0.2458, 0.615], ["O", 0.8021, 0.3544, 0.5566], ["Ga", 0.3002, 0.7262, 0.7932], ["O", 0.8666, 0.7192, 0.9381], ["O", 0.1305, 0.6522, 0.9912], ["O", 0.7833, 0.757, 0.7845], ["Ga", 0.9535, 0.5918, 0.8104], ["Ga", 0.7756, 0.6113, 0.6114], ["O", 0.5677, 0.8261, 0.8056], ["Ga", 0.8351, 0.0213, 0.8758], ["Ga", 0.3173, 0.4469, 0.6106], ["N", 0.9161, 0.6507, 0.6278], ["Ga", 0.6891, 0.2841, 0.7264], ["Ga", 0.0612, 0.3328, 0.5097], ["O", 0.4095, 0.9857, 0.6046], ["Ga", 0.958, 0.2067, 0.7293], ["Ga", 0.2817, 0.0696, 0.6084], ["Ga", 0.4575, 0.1426, 0.7032], ["O", 0.4401, 0.3952, 0.978], ["Ga", 0.1148, 0.3734, 0.6823], ["O", 0.1743, 0.7153, 0.8288], ["O", 0.1219, 0.911, 0.8647], ["Ga", 0.2865, 0.6679, 0.5688], ["N", 0.9461, 0.0533, 0.7391], ["O", 0.7141, 0.0889, 0.898], ["Ga", 0.3814, 0.846, 0.918], ["N", 0.6458, 0.5137, 0.6113], ["O", 0.9732, 0.4588, 0.4979], ["O", 0.8227, 0.5174, 0.8], ["O", 0.3729, 0.2285, 0.5071], ["N", 0.6522, 0.5253, 0.9336], ["O", 0.833, 0.2658, 0.7062], ["O", 0.0933, 0.4046, 0.8874], ["O", 0.9336, 0.9664, 0.9126], ["O", 0.6445, 0.6119, 0.47], ["Ga", 0.2795, 0.2319, 0.5508], ["O", 0.4097, 0.3795, 0.8957], ["O", 0.5935, 0.168, 0.7281], ["O", 0.8888, 0.8345, 0.7055], ["Ga", 0.6699, 0.1106, 0.6425], ["Ga", 0.5594, 0.5111, 0.733], ["O", 0.8876, 0.9002, 0.9977], ["Ga", 0.873, 0.2208, 0.5499], ["Ga", 0.4861, 0.2414, 0.8905], ["O", 0.7141, 0.7542, 0.6326], ["Ga", 0.7159, 0.6285, 0.8054], ["Ga", 0.6442, 0.5829, 0.5236], ["Ga", 0.8763, 0.2501, 0.6497], ["O", 0.2351, 0.4934, 0.9503], ["Ga", 0.0514, 0.8076, 0.8324], ["Ga", 0.66, 0.3775, 0.5761], ["O", 0.9394, 0.109, 0.661], ["O", 0.0865, 0.8402, 0.9551], ["Ga", 0.5064, 0.3127, 0.5149], ["Ga", 0.7997, 0.3675, 0.8136], ["Ga", 0.2504, 0.3932, 0.9098], ["Ga", 0.1212, 0.556, 0.7559], ["Ga", 0.9439, 0.7802, 0.6549], ["O", 0.2741, 0.7321, 0.9127], ["Ga", 0.0808, 0.9878, 0.7605], ["O", 0.5297, 0.1568, 0.6531], ["Ga", 0.9455, 0.3827, 0.9041], ["O", 0.3767, 0.8814, 0.4942], ["Ga", 0.7208, 0.509, 0.8844], ["Ga", 0.972, 0.2089, 0.8284], ["O", 0.152, 0.8636, 0.5083], ["O", 0.5904, 0.6874, 0.9783], ["O", 0.6173, 0.2085, 0.4944], ["Ga", 0.0647, 0.3486, 0.6011], ["O", 0.5016, 0.7526, 0.6313], ["O", 0.4018, 0.6837, 0.8334], ["Ga", 0.8735, 0.9893, 0.69], ["O", 0.0098, 0.8672, 0.7838], ["O", 0.1911, 0.3852, 0.6333], ["N", 0.9423, 0.7083, 0.8451], ["N", 0.5365, 0.8159, 0.9017], ["Ga", 0.5266, 0.6317, 0.5959], ["Ga", 0.7516, 0.8904, 0.6088], ["O", 0.2638, 0.5832, 0.7743], ["O", 0.6131, 0.8243, 0.7162], ["O", 0.0093, 0.0161, 0.5616], ["O", 0.9976, 0.4703, 0.5776], ["O", 0.8021, 0.8636, 0.5572], ["O", 0.9054, 0.0725, 0.8324], ["Ga", 0.0876, 0.9441, 0.9164], ["O", 0.1075, 0.2555, 0.8268], ["O", 0.2838, 0.1144, 0.8555], ["O", 0.6727, 0.6323, 0.8567], ["O", 0.138, 0.1101, 0.48], ["O", 0.7836, 0.0999, 0.5384], ["O", 0.743, 0.9036, 0.8612], ["O", 0.0602, 0.4866, 0.8016], ["O", 0.9857, 0.437, 0.9579], ["O", 0.3254, 0.1676, 0.6814], ["Ga", 0.0248, 0.7835, 0.4976], ["Ga", 0.5383, 0.7568, 0.7566], ["N", 0.5634, 0.2508, 0.5695], ["O", 0.8851, 0.9195, 0.6352], ["Ga", 0.7116, 0.8794, 0.8076], ["O", 0.5167, 0.2243, 0.8396], ["Ga", 0.2393, 0.193, 0.8086], ["Ga", 0.4748, 0.8095, 0.8483], ["O", 0.428, 0.1441, 0.9268], ["Ga", 0.8505, 0.7265, 0.5406], ["O", 0.3174, 0.8728, 0.6728], ["O", 0.6682, 0.0137, 0.6007], ["Ga", 0.9149, 0.7774, 0.7543], ["Ga", 0.8594, 0.8638, 0.9464], ["O", 0.1024, 0.6809, 0.4673], ["O", 0.1432, 0.4897, 0.7108], ["O", 0.1014, 0.2459, 0.7158], ["Ga", 0.8413, 0.0734, 0.7799], ["Ga", 0.9292, 0.6559, 0.8957], ["Ga", 0.339, 0.9104, 0.7326], ["O", 0.9897, 0.3517, 0.6515], ["N", 0.344, 0.846, 0.9734], ["O", 0.0876, 0.8057, 0.6593], ["Ga", 0.1956, 0.6494, 0.8772], ["O", 0.4294, 0.4257, 0.4831], ["O", 0.9958, 0.6493, 0.7597], ["O", 0.8634, 0.2728, 0.9372], ["Ga", 0.1395, 0.0098, 0.5246], ["O", 0.366, 0.9078, 0.8675], ["N", 0.7124, 0.0012, 0.7762], ["O", 0.6035, 0.4369, 0.5289], ["O", 0.2893, 0.8826, 0.7917], ["O", 0.3294, 0.8102, 0.576], ["O", 0.1947, 0.3792, 0.4887], ["N", 0.261, 0.0604, 0.5518], ["O", 0.6644, 0.1456, 0.9793], ["O", 0.3119, 0.1747, 0.7627], ["Ga", 0.3511, 0.4533, 0.7795], ["Ga", 0.5118, 0.447, 0.9331], ["Ga", 0.2261, 0.1442, 0.7201], ["Ga", 0.033, 0.6199, 0.5931], ["O", 0.8944, 0.3154, 0.8546], ["O", 0.9565, 0.2137, 0.5961], ["O", 0.269, 0.3583, 0.8088], ["O", 0.5943, 0.294, 0.9273], ["O", 0.8875, 0.2368, 0.7821], ["Ga", 0.5705, 0.464, 0.6561], ["O", 0.6788, 0.3397, 0.7788], ["Ga", 0.2804, 0.1383, 0.9102], ["O", 0.1304, 0.2816, 0.5565], ["Ga", 0.0081, 0.0662, 0.6137], ["Ga", 0.6448, 0.9314, 0.904], ["O", 0.0001, 0.7179, 0.5493], ["O", 0.1503, 0.035, 0.6336], ["Ga", 0.3874, 0.848, 0.6259], ["Ga", 0.246, 0.9713, 0.8351], ["O", 0.6862, 0.3933, 0.8518], ["O", 0.5601, 0.6832, 0.5482], ["O", 0.5591, 0.5982, 0.6863], ["O", 0.6031, 0.6191, 0.7678], ["Ga", 0.3059, 0.4674, 0.5118], ["Ga", 0.4123, 0.5418, 0.8595], ["Ga", 0.5684, 0.3485, 0.8191], ["Ga", 0.7233, 0.2078, 0.9339], ["O", 0.9536, 0.9372, 0.4905], ["Ga", 0.0929, 0.5417, 0.9551], ["O", 0.1434, 0.057, 0.8029], ["O", 0.7383, 0.2409, 0.6301], ["O", 0.1775, 0.601, 0.595], ["Ga", 0.1708, 0.9187, 0.6718], ["O", 0.2191, 0.2599, 0.9294], ["Ga", 0.8797, 0.9802, 0.5344], ["O", 0.2942, 0.6194, 0.5163], ["O", 0.721, 0.0221, 0.6851], ["O", 0.3852, 0.5812, 0.5998], ["O", 0.2037, 0.0265, 0.9366], ["Ga", 0.603, 0.7409, 0.6714], ["Ga", 0.884, 0.4782, 0.5413], ["O", 0.3278, 0.2132, 0.6032], ["Ga", 0.3801, 0.9509, 0.5459], ["N", 0.7841, 0.5934, 0.5519], ["O", 0.6385, 0.4087, 0.7013], ["Ga", 0.6259, 0.004, 0.7303], ["O", 0.3263, 0.3929, 0.5591], ["O", 0.4385, 0.4305, 0.7383], ["O", 0.7175, 0.9167, 0.9499], ["O", 0.8715, 0.5128, 0.8903], ["O", 0.8723, 0.739, 0.487], ["Ga", 0.5824, 0.671, 0.9232], ["O", 0.4715, 0.4675, 0.8172], ["O", 0.3921, 0.7634, 0.7464], ["N", 0.1934, 0.9866, 0.722], ["O", 0.0755, 0.6271, 0.91]]}, "structure_after_r2scan": {"lattice_angstrom": [[12.219, 0.0, 0.0], [0.0, 12.219, 0.0], [0.0, 0.0, 33.828]], "sites_fractional": [["In", 0.0129, 0.0129, 0.444], ["In", 0.2441, 0.2197, 0.4578], ["In", 0.0198, 0.5243, 0.446], ["In", 0.2473, 0.7487, 0.4748], ["In", 0.47, 0.9734, 0.4653], ["In", 0.7498, 0.2355, 0.4611], ["In", 0.5025, 0.5087, 0.4428], ["In", 0.7404, 0.7177, 0.4435], ["As", 0.1306, 0.3684, 0.4061], ["As", 0.3787, 0.1112, 0.4108], ["As", 0.1379, 0.8692, 0.4087], ["As", 0.3604, 0.6395, 0.4111], ["As", 0.6338, 0.3668, 0.4092], ["As", 0.8672, 0.1296, 0.407], ["As", 0.6178, 0.8759, 0.4143], ["As", 0.878, 0.618, 0.398], ["In", 0.9997, 0.2544, 0.3611], ["In", 0.2486, 0.9976, 0.362], ["In", 0.008, 0.7583, 0.3613], ["In", 0.2512, 0.5023, 0.3626], ["In", 0.4998, 0.2459, 0.364], ["In", 0.7438, 0.9955, 0.3632], ["In", 0.4961, 0.751, 0.3641], ["In", 0.745, 0.4917, 0.3596], ["As", 0.125, 0.125, 0.316], ["As", 0.375, 0.375, 0.316], ["As", 0.125, 0.625, 0.316], ["As", 0.375, 0.875, 0.316], ["As", 0.625, 0.125, 0.316], ["As", 0.875, 0.375, 0.316], ["As", 0.625, 0.625, 0.316], ["As", 0.875, 0.875, 0.316], ["In", 0.0, 0.0, 0.2709], ["In", 0.25, 0.25, 0.2709], ["In", 0.0, 0.5, 0.2709], ["In", 0.25, 0.75, 0.2709], ["In", 0.5, 0.0, 0.2709], ["In", 0.75, 0.25, 0.2709], ["In", 0.5, 0.5, 0.2709], ["In", 0.75, 0.75, 0.2709], ["As", 0.125, 0.375, 0.2257], ["As", 0.375, 0.125, 0.2257], ["As", 0.125, 0.875, 0.2257], ["As", 0.375, 0.625, 0.2257], ["As", 0.625, 0.375, 0.2257], ["As", 0.875, 0.125, 0.2257], ["As", 0.625, 0.875, 0.2257], ["As", 0.875, 0.625, 0.2257], ["In", 0.0, 0.25, 0.1806], ["In", 0.25, 0.0, 0.1806], ["In", 0.0, 0.75, 0.1806], ["In", 0.25, 0.5, 0.1806], ["In", 0.5, 0.25, 0.1806], ["In", 0.75, 0.0, 0.1806], ["In", 0.5, 0.75, 0.1806], ["In", 0.75, 0.5, 0.1806], ["As", 0.125, 0.125, 0.1354], ["As", 0.375, 0.375, 0.1354], ["As", 0.125, 0.625, 0.1354], ["As", 0.375, 0.875, 0.1354], ["As", 0.625, 0.125, 0.1354], ["As", 0.875, 0.375, 0.1354], ["As", 0.625, 0.625, 0.1354], ["As", 0.875, 0.875, 0.1354], ["In", 0.9997, 0.0067, 0.0899], ["In", 0.2514, 0.2441, 0.0883], ["In", 0.0045, 0.493, 0.0877], ["In", 0.2511, 0.7478, 0.0912], ["In", 0.4914, 0.0084, 0.0905], ["In", 0.7499, 0.2556, 0.0889], ["In", 0.5124, 0.4907, 0.0895], ["In", 0.7506, 0.7465, 0.0898], ["As", 0.1237, 0.3601, 0.0405], ["As", 0.3804, 0.1269, 0.0363], ["As", 0.1416, 0.8916, 0.048], ["As", 0.3762, 0.6159, 0.0484], ["As", 0.6485, 0.3904, 0.0401], ["As", 0.8738, 0.129, 0.0427], ["As", 0.6126, 0.8744, 0.0499], ["As", 0.8687, 0.6203, 0.0411], ["In", 0.9516, 0.279, 0.9922], ["In", 0.2672, 0.9838, 0.9909], ["In", 0.0033, 0.7667, 0.0117], ["In", 0.2963, 0.4563, 0.0057], ["In", 0.5364, 0.2441, 0.9984], ["In", 0.7399, 0.989, 0.005], ["In", 0.4758, 0.7632, 0.0056], ["In", 0.7224, 0.5697, 0.984], ["O", 0.4509, 0.563, 0.9069], ["O", 0.4269, 0.3719, 0.637], ["Ga", 0.1299, 0.372, 0.8341], ["Ga", 0.2077, 0.7361, 0.9618], ["Ga", 0.6021, 0.1094, 0.5417], ["O", 0.4455, 0.9707, 0.7239], ["O", 0.5028, 0.0042, 0.5261], ["O", 0.9091, 0.2268, 0.5024], ["O", 0.2498, 0.4873, 0.8657], ["Ga", 0.4544, 0.2324, 0.6142], ["O", 0.7818, 0.3376, 0.5572], ["Ga", 0.2843, 0.6976, 0.7921], ["O", 0.8397, 0.6882, 0.9372], ["O", 0.1305, 0.632, 0.9909], ["O", 0.7673, 0.7339, 0.7844], ["Ga", 0.9383, 0.5642, 0.8112], ["Ga", 0.757, 0.5893, 0.6105], ["O", 0.5513, 0.8017, 0.8034], ["Ga", 0.8225, 0.9958, 0.875], ["Ga", 0.2935, 0.4304, 0.6098], ["N", 0.8982, 0.6248, 0.6268], ["Ga", 0.6654, 0.2579, 0.7256], ["Ga", 0.0388, 0.313, 0.5084], ["O", 0.3918, 0.9668, 0.6053], ["Ga", 0.9351, 0.1761, 0.7262], ["Ga", 0.2694, 0.0582, 0.6152], ["Ga", 0.4281, 0.1146, 0.7027], ["O", 0.4379, 0.3867, 0.9806], ["Ga", 0.0913, 0.3469, 0.6806], ["O", 0.16, 0.6873, 0.8288], ["O", 0.1051, 0.889, 0.8614], ["Ga", 0.2691, 0.6489, 0.5688], ["N", 0.9231, 0.0239, 0.7379], ["O", 0.7046, 0.0694, 0.8971], ["Ga", 0.3683, 0.8278, 0.9148], ["N", 0.6255, 0.4948, 0.6108], ["O", 0.9513, 0.4392, 0.4955], ["O", 0.8061, 0.4936, 0.7998], ["O", 0.3556, 0.2124, 0.5073], ["N", 0.6438, 0.5071, 0.9324], ["O", 0.8088, 0.2378, 0.705], ["O", 0.0804, 0.3755, 0.8857], ["O", 0.9206, 0.933, 0.9103], ["O", 0.6315, 0.6028, 0.4692], ["Ga", 0.26, 0.2117, 0.5511], ["O", 0.4046, 0.3555, 0.8972], ["O", 0.5656, 0.1445, 0.7282], ["O", 0.8724, 0.8058, 0.7051], ["Ga", 0.6463, 0.0865, 0.643], ["Ga", 0.5458, 0.4865, 0.7327], ["O", 0.8795, 0.8805, 0.995], ["Ga", 0.8482, 0.2015, 0.5518], ["Ga", 0.4785, 0.2143, 0.8933], ["O", 0.6985, 0.7301, 0.6325], ["Ga", 0.7008, 0.6062, 0.8054], ["Ga", 0.6294, 0.5709, 0.5223], ["Ga", 0.8536, 0.2257, 0.6486], ["O", 0.2249, 0.4645, 0.9494], ["Ga", 0.0368, 0.7794, 0.8317], ["Ga", 0.6384, 0.366, 0.5741], ["O", 0.9171, 0.0852, 0.6607], ["O", 0.078, 0.8149, 0.9532], ["Ga", 0.4874, 0.3004, 0.513], ["Ga", 0.7826, 0.343, 0.8122], ["Ga", 0.2449, 0.3675, 0.9084], ["Ga", 0.1033, 0.5268, 0.7561], ["Ga", 0.9242, 0.753, 0.6544], ["O", 0.2637, 0.7085, 0.9115], ["Ga", 0.0578, 0.9571, 0.7577], ["O", 0.5077, 0.1418, 0.6536], ["Ga", 0.9348, 0.3581, 0.9026], ["O", 0.3579, 0.8729, 0.4951], ["Ga", 0.7088, 0.4842, 0.8835], ["Ga", 0.9551, 0.1848, 0.8257], ["O", 0.1308, 0.8552, 0.5079], ["O", 0.5934, 0.6858, 0.9718], ["O", 0.6055, 0.2001, 0.493], ["Ga", 0.0428, 0.3271, 0.5998], ["O", 0.4857, 0.7318, 0.6308], ["O", 0.3885, 0.6582, 0.8316], ["Ga", 0.8506, 0.9625, 0.6894], ["O", 0.9937, 0.8372, 0.7829], ["O", 0.1684, 0.3623, 0.6324], ["N", 0.9268, 0.6823, 0.8454], ["N", 0.5218, 0.7979, 0.898], ["Ga", 0.5095, 0.6116, 0.5951], ["Ga", 0.7336, 0.8671, 0.6089], ["O", 0.2467, 0.5555, 0.7732], ["O", 0.5958, 0.8011, 0.7156], ["O", 0.9861, 0.9982, 0.5607], ["O", 0.9807, 0.4495, 0.5756], ["O", 0.7858, 0.8432, 0.5574], ["O", 0.8898, 0.0479, 0.8309], ["Ga", 0.0758, 0.9177, 0.9141], ["O", 0.0913, 0.2276, 0.8212], ["O", 0.2713, 0.0876, 0.8464], ["O", 0.6589, 0.6102, 0.8571], ["O", 0.117, 0.1032, 0.4826], ["O", 0.7604, 0.0816, 0.5386], ["O", 0.7268, 0.8823, 0.8601], ["O", 0.0453, 0.4597, 0.8022], ["O", 0.9748, 0.4197, 0.9573], ["O", 0.2983, 0.1098, 0.6733], ["Ga", 0.0081, 0.7691, 0.4976], ["Ga", 0.5224, 0.7299, 0.7552], ["N", 0.5435, 0.24, 0.5681], ["O", 0.8678, 0.8947, 0.6357], ["Ga", 0.6938, 0.8568, 0.8069], ["O", 0.5074, 0.1995, 0.8414], ["Ga", 0.2239, 0.1663, 0.8006], ["Ga", 0.4583, 0.7872, 0.8457], ["O", 0.4178, 0.0952, 0.9172], ["Ga", 0.8377, 0.707, 0.5412], ["O", 0.2977, 0.8412, 0.6714], ["O", 0.6474, 0.9858, 0.6035], ["Ga", 0.898, 0.7486, 0.754], ["Ga", 0.8425, 0.8358, 0.9456], ["O", 0.0887, 0.6698, 0.4669], ["O", 0.1235, 0.456, 0.7119], ["O", 0.0784, 0.2128, 0.7111], ["Ga", 0.8209, 0.0496, 0.7793], ["Ga", 0.9165, 0.6285, 0.896], ["Ga", 0.3178, 0.8778, 0.73], ["O", 0.9652, 0.3304, 0.6504], ["N", 0.3383, 0.8309, 0.9705], ["O", 0.0695, 0.7726, 0.655], ["Ga", 0.1837, 0.6222, 0.8772], ["O", 0.4085, 0.411, 0.4818], ["O", 0.9784, 0.6202, 0.7598], ["O", 0.856, 0.2515, 0.9354], ["Ga", 0.1213, 0.9987, 0.527], ["O", 0.3453, 0.8804, 0.8632], ["N", 0.69, 0.9804, 0.7765], ["O", 0.587, 0.4243, 0.5261], ["O", 0.2672, 0.8523, 0.7878], ["O", 0.3093, 0.7916, 0.5758], ["O", 0.173, 0.3634, 0.4889], ["N", 0.2414, 0.0469, 0.5555], ["O", 0.6684, 0.133, 0.9813], ["O", 0.2929, 0.1536, 0.7514], ["Ga", 0.3364, 0.4282, 0.7783], ["Ga", 0.5047, 0.4275, 0.9338], ["Ga", 0.1964, 0.1064, 0.7132], ["Ga", 0.0174, 0.5982, 0.5927], ["O", 0.8803, 0.292, 0.8521], ["O", 0.9358, 0.191, 0.596], ["O", 0.2549, 0.3281, 0.8055], ["O", 0.5848, 0.2717, 0.9297], ["O", 0.8692, 0.2105, 0.7798], ["Ga", 0.551, 0.4443, 0.6557], ["O", 0.6604, 0.3152, 0.7779], ["Ga", 0.2741, 0.1069, 0.9013], ["O", 0.1063, 0.2593, 0.5548], ["Ga", 0.9876, 0.0408, 0.6138], ["Ga", 0.6288, 0.9131, 0.9029], ["O", 0.9872, 0.6984, 0.5495], ["O", 0.1283, 0.0075, 0.6328], ["Ga", 0.3717, 0.8272, 0.6247], ["Ga", 0.228, 0.9449, 0.8303], ["O", 0.6717, 0.3704, 0.8509], ["O", 0.5429, 0.6663, 0.5481], ["O", 0.5442, 0.5764, 0.6866], ["O", 0.5894, 0.5938, 0.7676], ["Ga", 0.285, 0.452, 0.5114], ["Ga", 0.4005, 0.5185, 0.8588], ["Ga", 0.553, 0.3227, 0.8196], ["Ga", 0.715, 0.187, 0.9332], ["O", 0.9278, 0.9221, 0.4881], ["Ga", 0.0862, 0.5206, 0.9561], ["O", 0.1297, 0.0321, 0.7964], ["O", 0.7172, 0.2137, 0.6285], ["O", 0.1624, 0.5763, 0.5952], ["Ga", 0.1506, 0.8859, 0.6683], ["O", 0.2145, 0.2291, 0.921], ["Ga", 0.8573, 0.9611, 0.5332], ["O", 0.2751, 0.604, 0.5159], ["O", 0.6996, 0.0009, 0.6865], ["O", 0.3684, 0.5618, 0.5988], ["O", 0.194, 0.0018, 0.9311], ["Ga", 0.5863, 0.7186, 0.6708], ["Ga", 0.8653, 0.4593, 0.5401], ["O", 0.3124, 0.2007, 0.6029], ["Ga", 0.3605, 0.9414, 0.5474], ["N", 0.7673, 0.5752, 0.5514], ["O", 0.6213, 0.3843, 0.7001], ["Ga", 0.6025, 0.9833, 0.7309], ["O", 0.302, 0.3765, 0.5585], ["O", 0.4233, 0.4079, 0.7369], ["O", 0.7052, 0.899, 0.9484], ["O", 0.8595, 0.4869, 0.8887], ["O", 0.8588, 0.7197, 0.4877], ["Ga", 0.573, 0.6527, 0.9175], ["O", 0.4553, 0.4411, 0.8165], ["O", 0.3765, 0.733, 0.745], ["N", 0.1685, 0.9512, 0.7189], ["O", 0.0628, 0.6015, 0.91]]}, "definitions": "The barrier for holes is the channel's valence edge less the insulator's, and that for electrons is the insulator's conduction edge less the channel's. By our own rule, the glass's valence edge passes over one filled level for every 20 anions, which in oxides usually puts it 0.2 to 0.7 eV under the highest, and with nitrogen can put it further. Its conduction edge passes over up to as many empty levels that are spread over fewer than ten atoms.", "run_times": ["r²SCAN and HSE06 on the channel's crystal in our DFT code (8 atoms): 52 s on 16 vCPUs (AMD EPYC).", "melt, quench and vibrations of the glass with PET-MAD, 6 runs (124 atoms): 2,705 to 3,780 s each on 4 vCPUs (AMD EPYC).", "r²SCAN relaxation of the glass in our DFT code, 6 runs (124 atoms): 162 to 2,187 s each on 16 vCPUs (AMD EPYC, Intel Xeon).", "levels of the glass in our DFT code, once with HSE06 and twice with dielectric-dependent PBE0, 6 runs (124 atoms): 413 to 1,172 s each on 16 vCPUs (AMD EPYC, Intel Xeon).", "melt and quench of the insulator on the channel with PET-MAD, 10 runs (284 atoms): 1,095 to 2,236 s each on 16 vCPUs (AMD EPYC, Intel Xeon).", "r²SCAN relaxation of the stack in our DFT code, 10 runs (284 atoms): 265 to 1,546 s each on 16 vCPUs (AMD EPYC, Intel Xeon)."]}